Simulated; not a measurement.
{"formula": "BaNiMo2O8", "space_group": "R-3", "property": "lattice thermal conductivity", "of": {"temperature_K": 300}, "method": {"name": "the phonons' Boltzmann equation with three-phonon, four-phonon and isotope scattering but none by spins, and wave-like tunnelling between branches, on forces from r²SCAN+U", "program": "The DFT code, phono3py 4.13 and FourPhonon 1.3, with our own scripts for the force constants", "known_error": "In our test of r²SCAN near 300 K on 44 crystals that are bonded in three dimensions, it lay typically 13% above single crystals' measured values and 50% above polycrystals', and one in ten was off by a factor of 2. None of those was a metal or a magnet, or held hydrogen."}, "notes": ["The crystal is taken as perfectly ordered, and any mixing of its elements on one kind of site, as in a solid solution, would usually lower the conductivity, and greatly if their masses differ widely.", "The conductivity is a mean over directions, for the perfect lattice as it is at 0 K, whether or not that survives to this temperature.", "The force constants were fitted to the forces in 118 randomly displaced supercells, with Born charges found by perturbation theory with PBEsol+U, on the crystal as relaxed in that, with a U of 4.38 eV on Mo and 6.2 eV on Ni.", "The forces are those of the ferromagnetic state that was calculated, at 0 K. Heat that the spins carry is left out, and so is their scattering of phonons. That scattering would lower the lattice's part, above all where the spins are disordered. In our test at 300 K, MnF₂, MnO and MnTe, and NiO and Fe₂O₃ with a U, came out at 0.7 to 1.4 times their measured conductivities, but Cr₂O₃ at 3.4 times.", "The strongest bonds set the cubic forces' share, which says little of a loosely held atom.", "The carriers' medians are weighted by the heat that each mode carries, and that of the free path needn't be the product of the other two. These medians follow whichever modes still carry the heat, so more scattering can raise them.", "Branches are counted from the lowest at each wavevector.", "The phonons' mesh has 729 wavevectors, and a listed mode's share of the heat is that of all its equivalent wavevectors together. The modes nearest Γ also stand for the longer waves that the mesh misses, so their shares, and those of the lowest frequencies, depend on the mesh.", "Tunnelling between branches is in the conductivity, and is left out of the shares of the heat and of the medians.", "The heat capacity and the diffusivity too are the vibrations' alone.", "Wavevectors q are in the reciprocal axes of the conventional cell.", "The remaining notes are on the crystal's structure and ground state.", "In our tests on oxides of divalent Mn or Ni, the gap in r²SCAN with a U was mostly too narrow, by up to 1.8 eV.", "r²SCAN+U can choose the wrong magnetic order, or give one to a crystal that really has none."], "caution": "The crystal's structure or ground state is in some doubt; see the notes after the results.", "structure": {"cell": {"a": 5.174, "c": 22.037}, "sites": [["Ba", "3a", 0, 0, 0], ["Ni", "3b", 0, 0, 0.5], ["Mo", "6c", 0, 0, 0.2391], ["O", "6c", 0, 0, 0.3192], ["O", "18f", 0.0048, 0.3437, 0.1132]], "relaxed_in": "r²SCAN+U (U = 2.4 eV on Ni and 2.7 eV on Mo)", "starting_structure": "a calculated one from the Alexandria database"}, "values": {"conductivity_W_per_m_K": 1.7, "conductivity_by_axis_W_per_m_K": {"a": 1.9, "b": 1.9, "c": 1.3}, "isotopically_pure_conductivity_W_per_m_K": 1.7, "conductivity_in_100_nm_grains_W_per_m_K": 1.5, "conductivity_by_axis_within_one_100_nm_grain_W_per_m_K": {"a": 1.7, "b": 1.7, "c": 1.1}, "frequency_below_which_heat_is_carried_in_100_nm_grains_cm-1": {"50%": 56, "90%": 296}, "percent_of_heat_by_the_lowest_three_branches_in_100_nm_grains": 55, "lattice_thermal_diffusivity_mm2_per_s": 0.78, "isochoric_heat_capacity_MJ_per_m3_K": 2.21, "heat_carriers": {"median_free_path_nm": 7.5, "median_speed_km_per_s": 2.1, "median_lifetime_ps": 3.5, "percent_of_heat_capacity_that_carries_half_the_heat": 1.4}, "frequency_below_which_heat_is_carried_cm-1": {"50%": 47, "90%": 253}, "percent_of_heat_by_frequency_cm-1": {"0 to 50": 54, "50 to 100": 18, "100 to 150": 7, "150 to 200": 7, "200 to 250": 4, "250 to 300": 2, "300 to 350": 4, "over 350": 4}, "percent_of_heat_by_branch": {"1": 20, "2": 23, "3": 18, "4": 5, "5": 4, "6": 4, "7 to 36": 27}, "modes_that_carry_the_most_heat": [{"branch": 3, "at": "q = (1/9, 0, 0)", "equivalent_wavevectors": 6, "frequency_cm-1": 38, "speed_km_per_s": 4.5, "lifetime_ps": 8.1, "percent_of_heat": 4.8}, {"branch": 2, "at": "q = (1/9, 0, 0)", "equivalent_wavevectors": 6, "frequency_cm-1": 23, "speed_km_per_s": 3.3, "lifetime_ps": 13, "percent_of_heat": 4.4}, {"branch": 1, "at": "q = (1/9, 0, 0)", "equivalent_wavevectors": 6, "frequency_cm-1": 19, "speed_km_per_s": 2.9, "lifetime_ps": 14, "percent_of_heat": 3.5}, {"branch": 2, "at": "q = (1/9, 0, 1/3)", "equivalent_wavevectors": 6, "frequency_cm-1": 19, "speed_km_per_s": 2.5, "lifetime_ps": 24, "percent_of_heat": 3.5}, {"branch": 3, "at": "q = (0, 1/9, 1/3)", "equivalent_wavevectors": 6, "frequency_cm-1": 38, "speed_km_per_s": 3.9, "lifetime_ps": 8.9, "percent_of_heat": 3.1}, {"branch": 1, "at": "q = (0, 1/9, 1/3)", "equivalent_wavevectors": 6, "frequency_cm-1": 24, "speed_km_per_s": 2.6, "lifetime_ps": 13, "percent_of_heat": 2.0}, {"branch": 3, "at": "q = (1/9, 0, 1/3)", "equivalent_wavevectors": 6, "frequency_cm-1": 47, "speed_km_per_s": 4.4, "lifetime_ps": 4.3, "percent_of_heat": 2.0}, {"branch": 3, "at": "q = (0, 0, 1/3)", "equivalent_wavevectors": 2, "frequency_cm-1": 17, "speed_km_per_s": 3.3, "lifetime_ps": 32, "percent_of_heat": 1.9}], "heat_capacity_weighted_anharmonic_linewidth_percent_of_frequency": 3.5, "cubic_forces_at_classical_thermal_displacements_percent_of_harmonic": 15, "four_phonon_percent_of_heat_carrying_phonons_scattering": 13, "tunnelling_percent_of_conductivity": 18}, "ground_state": {"method": "r²SCAN+U", "program": "dft", "energy_above_hull_meV_per_atom": 74, "magnetic_order": "ferromagnetic", "kind_of_order_is_decided_in_this_method": false}, "notes_on_the_results": {"notes": ["The conductivity would be 13% higher without four-phonon scattering, and 1% higher in the relaxation-time approximation.", "Our own correction for the longest sound waves, which phono3py's mesh samples poorly, gives 10% of the conductivity.", "The grains' walls are taken to scatter every phonon. The conductivity in grains includes 0.31 W/(m K) of tunnelling, which was calculated again with the walls' scattering added to the modes' widths. The values by axis within one grain include tunnelling.", "Tunnelling isn't calculated again for the mean values without four-phonon scattering and with one isotope of each element, but is held at 0.31 W/(m K).", "By the fitted force constants, the lowest optical mode at Γ is 78 cm⁻¹, moving the atoms mostly perpendicular to c, with 72% of its kinetic energy on Ba, 12% on O and 11% on Mo; and the lowest mode of the waves that double the cell, at q = (0, 1/2, 1), is 40 cm⁻¹, with 56% of its kinetic energy on Ba, 19% on O and 17% on Mo. Under 40 cm⁻¹ the fit can be off by tens of cm⁻¹, and can hide a weak instability. A mode can be low because its atoms are heavy, so these shares needn't show which atom is held most loosely.", "A separate calculation of its harmonic spectrum, by frozen waves, found no imaginary mode at its own wavevectors.", "The remaining notes are on the crystal's structure and ground state.", "The magnetic order is undecided, since the lowest states are too close to rank with confidence."]}, "run_times": {"this_property": ["Drawing of randomly displaced supercells: 2 s on 4 vCPUs (Intel Xeon).", "r²SCAN+U single point, 118 runs (spin-polarised): from 6 s (36 atoms, 2×2×2 k-mesh) to 40 s (60 atoms, 12 k-points) on 16 vCPUs, summing to 34 min.", "r²SCAN+U single point, 4 runs (36 atoms, 6 k-points, spin-polarised): 31 to 38 s each on 4 vCPUs (Intel Xeon), summing to 2.2 min.", "PBEsol+U single point, 2 runs (12 atoms, spin-polarised): 6 s (49 k-points) and 14 s (245 k-points) on 4 vCPUs (Intel Xeon).", "PBEsol+U relaxation (12 atoms, 49 k-points, spin-polarised, 7 steps): 11 s on 4 vCPUs (Intel Xeon).", "PBEsol+U single point with band energies (12 atoms, 245 k-points, bands at 70 k-points, spin-polarised): 16 s on 16 vCPUs (AMD EPYC).", "PBEsol+U single point with band energies (12 atoms, 245 k-points, bands at 30 k-points, spin-polarised): 22 s on 4 vCPUs (Intel Xeon).", "PBEsol+U DFPT permittivity and Born charges with their ground state (12 atoms, 81 k-points, further k-points of its own for the field's response, spin-polarised): 24 s on 16 vCPUs (AMD EPYC).", "phono3py and FourPhonon, phonon Boltzmann transport with three-phonon scattering and randomly sampled four-phonon processes, after a fit of force constants to given forces (12 atoms, 729 three-phonon q-points): 4.5 min on 16 vCPUs (Intel Xeon).", "Together these used 11 vCPU-hours."]}}